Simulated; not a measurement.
{"fragment": "Ti(C2H4)Cl3", "formula": "TiC2H4Cl3", "face": "Al₃Ti(110)", "about": "Part of a network of reactions for the thermal atomic layer deposition of Al3Ti on itself. The slab was cut from the crystal at rev-vdW-DF2's lattice (a = 3.833, c = 8.610 Å), and is 8.1 Å thick, with its lowest 57% of atoms held and Al outermost. In rev-vdW-DF2 it had the lowest surface energy of 23 endings of 9 low-index faces that aren't polar, each in its smallest cell, at chemical potentials midway between those of the film's equilibria with its two neighbouring solids. In rev-vdW-DF2's tests of this slab with Cl, CO and an adatom, a finer k-mesh than the energies' moved an energy of adsorption by up to 0.03 eV (1.9%), a wider cell (where the site was the same) by 0.007 eV (0.5%), and more held layers by 0.07 eV (4.5%), where the percentages are of those energies' mean size.", "method": "Plane-wave PAW DFT. rev-vdW-DF2 made the structures and vibrations, from starts that learned potentials proposed, and r²SCAN+rVV10, optB88-vdW and RPBE are single points on those structures. optB88-vdW is close kin to rev-vdW-DF2, so their agreement shows little, and RPBE has no dispersion, so it binds large fragments too weakly. A star marks what is adsorbed. Each fragment is alone in its cell on a clean face, where a film that grows is crowded and rough. Energies are electronic, with no zero-point energy unless they say so. The slab is Al66Ti18, with its lowest 48 atoms held, in a cell of 1.40 nm² by 25 Å, with a dipole correction. Its k-mesh is 2×2 shifted for structures and 3×3 shifted for energies, which are extrapolated from a Gaussian smearing of 0.2 eV. Each energy had a search for lower electronic states. rev-vdW-DF2's also tested for a magnet, and the other methods have spin only where it found one. Free molecules and solids were relaxed in rev-vdW-DF2 too, in cells and meshes of their own, and each method has one cutoff for them and the slab. Atoms count as bonded within 1.22 times the sum of their covalent radii plus 0.1 Å, and hollows of different stacking aren't told apart. Wavenumbers are with the slab held still, so by the reduced mass the stretch of a bond to one of its atoms is too low, by up to about half where that atom is much the lighter.", "search": "The learned potential PET-MAD relaxed 112 starts, which were made by docking it at random sites. It then tried 96 changes to the lowest. Another learned potential relaxed 144 more starts. DFT relaxed 4 of the proposed structures.", "known_errors": ["Against 9 binding energies of H, O and small molecules on Ru, Rh and Ir, derived from measurements, the mean absolute error was 0.33 eV (29% of the mean size) in rev-vdW-DF2, 0.49 (43%) in r²SCAN+rVV10, 0.33 (29%) in optB88-vdW and 0.29 (25%) in RPBE. In rev-vdW-DF2, all of them were too strong. RPBE's error is mostly that of NH₃ and two alkanes, which it binds too weakly or not at all. In rev-vdW-DF2, 7 differences between them of over 0.2 eV (0.61 on average) were 25% off, and 100% had the right sign. So rev-vdW-DF2 missed our pass mark (0.2 eV and 25%, with differences under 50% off and 85% right in sign). Trends between faces are barely tested. No measured case had a halogen, a precursor or a large ligand, or was on Mo or a compound.", "In all 26 whole reactions that were checked against tabulated enthalpies (of metal halides, carbonyls and RuO₄), all four methods put the way from the gaseous precursor to the film too far uphill, by a mean 1.6 to 1.9 eV a molecule (47% to 57% of the mean size). Their spread doesn't show this error, and how it's shared among the steps is unknown.", "A random 75 early fragments were searched again, about three times as hard and from another seed. In rev-vdW-DF2 that found a state over 0.1 eV lower (3% of a mean formation energy) in 6 of them, by at most 0.8 eV. The larger ones among them had had about 50 to 65 starts on PET-MAD, where later ones have 112."], "first_starts_that_became_something_else_on_PET-MAD": {"Ti(C2H4)Cl2* + Cl*": 14}, "formation_energy_eV": {"reaction": "Ti(solid) + 2 CH4(g) + 3 HCl(g) → Ti(C2H4)Cl3* + 3.5 H2(g)", "rev-vdW-DF2": -3.95, "r²SCAN+rVV10": -4.12, "optB88-vdW": -4.22, "RPBE": -2.2, "range": "2.02 eV, 56% of their mean size (0.27 eV without RPBE)", "signs": "agree"}, "in_rev-vdW-DF2": {"bonded": "Ti to 4 Al and 1 Ti; C to 1 Al (×2); Cl to 1 Al (×3)", "bonds_to_the_slab_Å": {"Ti1–Al(s)": [2.73, 2.96, 2.98, 3.07], "Ti1–Ti(s)": [2.75], "C2–Al(s)": [2.05], "C5–Al(s)": [2.13], "Cl8–Al(s)": [2.34], "Cl9–Al(s)": [2.39], "Cl10–Al(s)": [2.35]}, "own_bonds_Å": {"Ti1–C5": 2.37, "C2–C5": 1.53, "Ti1–Cl8": 2.5, "Ti1–Cl9": 2.42, "Ti1–Cl10": 2.44}, "bader_charge_e": -2.34, "bader_charges_e": {"Ti1": 1.22, "C2": -0.61, "C5": -0.67, "Cl8": -0.77, "Cl9": -0.75, "Cl10": -0.76}, "work_function_eV": {"clean": 4.3, "with_it": 4.47}, "d_band_centre_of_the_bonded_atoms_when_clean_eV": 1.23, "largest_move_of_a_slab_atom_Å": 0.19, "poses_and_their_eV_above_it_on_the_structures_mesh": [["Ti to 4 Al and 1 Ti; C to 1 Al (×2); Cl to 1 Al (×3)", 0.0], ["Ti to 4 Al and 1 Ti; C to 1 Al; Cl to 1 Al (×3)", 0.36], ["Ti to 5 Al; C to 1 Al (×2); Cl to 1 Al (×3)", 0.59]], "structure_Å": "Ti1 0.00 0.00 1.49; C2 3.09 -1.58 2.03; H3 3.56 -2.26 2.76; H4 3.44 -0.56 2.25; C5 1.57 -1.67 2.09; H6 1.16 -1.07 2.95; H7 1.24 -2.69 2.34; Cl8 -1.63 1.66 2.38; Cl9 1.62 1.61 2.28; Cl10 -1.56 -1.66 2.36; Ti(s) -0.18 0.15 -1.25; Al(s) 1.22 2.30 0.03; Al(s) -1.61 -2.02 0.04; Al(s) -1.56 2.26 0.12; Al(s) 1.16 -1.99 0.03; Al(s) 3.90 -1.97 0.19"}, "run_times": ["a search for a fragment's poses with the learned potential PET-MAD (94 atoms): 731 s on 16 vCPUs (AMD EPYC).", "relaxations with a learned potential, and not DFT (94 atoms): 27 s on one shared H100.", "rev-vdW-DF2 relaxation of a slab, 5 runs (84 to 94 atoms): 22 to 311 s each on 16 vCPUs (AMD EPYC, Intel Xeon).", "rev-vdW-DF2 single point on a slab, with a search for lower electronic states, 3 runs (84 to 94 atoms): 16 to 228 s each on 16 vCPUs (AMD EPYC).", "r²SCAN+rVV10 single point on a slab, with a search for lower electronic states, 2 runs (84 to 94 atoms): 87 to 421 s each on 16 vCPUs (AMD EPYC, Intel Xeon).", "optB88-vdW single point on a slab, with a search for lower electronic states, 2 runs (84 to 94 atoms): 23 to 44 s each on 16 vCPUs (AMD EPYC).", "RPBE single point on a slab, with a search for lower electronic states, 2 runs (84 to 94 atoms): 21 to 47 s each on 16 vCPUs (AMD EPYC, Intel Xeon).", "rev-vdW-DF2 force constants of an adsorbate by finite differences in the DFT code, 2 runs (94 atoms): 408 to 1,136 s each on 16 vCPUs (AMD EPYC, Intel Xeon)."]}